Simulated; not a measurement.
{"formula": "RbZnBe3F9", "space_group": "P-6c2", "property": "Seebeck coefficient against doping and temperature", "of": {"carriers": "electrons"}, "method": {"name": "Boltzmann equation at a constant relaxation time, on HSE06's bands with spin–orbit coupling, as our own script fitted them to its levels and r²SCAN's", "program": "The DFT code and BoltzTraP2 26.3.1", "known_error": "In our only tests with gaps over 1 eV in r²SCAN, on three oxides and TiCoSb, whose gaps reach 2.2 eV, it fell short of all 14 measured coefficients, typically by a third. Our checks add no k-points between the lines that a note describes, so a value can occasionally be off by several times what they show, above all where many bands cross near an edge, as in a supercell."}, "notes": ["Each mass is that of one parabolic band with as many electrons and the same conductivity or Seebeck coefficient.", "The values without an axis are for grains of all orientations side by side.", "While one sign of carrier conducts, the coefficient depends on how the relaxation time changes with energy, and not on its length. The second set of values has scattering in proportion to the density of states, which in doped crystals missed measurements by more, nearly always falling short, and sometimes had the wrong sign.", "The highest power factor is sought among the dopings of 10¹⁷ to 10²¹ per cm³ that give the coefficient the carriers' own sign, and leave the Fermi level within 0.5 eV of the gap.", "Doping only moves the Fermi level in the static crystal's bands, which is crude at 10²¹ per cm³. Phonon drag and polarons are left out, and whether the crystal can be so doped or so heated isn't calculated.", "The remaining notes are on the crystal's structure and ground state.", "The gap of a halide in r²SCAN is typically 25 to 35% too narrow, by our tests."], "values": {"net_doping_per_cm3": [1e+18, 1e+19, 1e+20, 1e+21], "seebeck_coefficient_microvolt_per_K": {"300 K": [-430, -238, -82, null], "600 K": [-521, -324, -144, null], "900 K": [-574, -376, -189, null]}, "seebeck_coefficient_with_scattering_by_density_of_states_microvolt_per_K": {"300 K": [-385, -196, null, null], "600 K": [-475, -280, -108, null], "900 K": [-527, -330, -147, null]}, "seebeck_coefficient_by_axis_microvolt_per_K": {"a": {"300 K": [-430, -238, -83, null], "600 K": [-521, -324, -144, null], "900 K": [-573, -376, -188, null]}, "c": {"300 K": [null, null, null, null], "600 K": [-521, -324, -144, null], "900 K": [-574, -377, -190, null]}}, "conductivity_over_relaxation_time_1e18_per_ohm_m_s": {"300 K": [0.045, 0.45, 4.4, null], "600 K": [0.045, 0.45, 4.4, null], "900 K": [0.044, 0.44, 4.3, null]}, "conductivity_over_relaxation_time_by_axis_1e18_per_ohm_m_s": {"a": {"300 K": [0.045, 0.45, 4.4, null], "600 K": [0.044, 0.44, 4.3, null], "900 K": [0.043, 0.43, 4.3, null]}, "c": {"300 K": [null, null, 4.6, null], "600 K": [0.046, 0.46, 4.6, null], "900 K": [0.046, 0.46, 4.5, null]}}, "fermi_level_above_the_conduction_band_bottom_eV": {"300 K": [-0.06, 0.0, 0.12, null], "600 K": [-0.18, -0.06, 0.11, null], "900 K": [-0.32, -0.14, 0.08, null]}, "conductivity_mass_in_electron_masses": {"300 K": [0.62, 0.62, 0.63, null], "600 K": [0.63, 0.63, 0.64, null], "900 K": [0.64, 0.64, 0.65, null]}, "seebeck_mass_in_electron_masses": {"300 K": [0.61, 0.61, 0.62, null], "600 K": [0.62, 0.62, 0.62, null], "900 K": [0.62, 0.62, 0.62, null]}, "highest_power_factor_over_relaxation_time_1e10_W_per_m_K2_s": {"300 K": 3.3, "600 K": null, "900 K": 17}, "doping_at_that_power_factor_per_cm3": {"300 K": 4e+19, "600 K": null, "900 K": 2e+20}, "seebeck_coefficient_at_that_power_factor_microvolt_per_K": {"300 K": -130, "600 K": null, "900 K": -132}, "gap_of_these_bands_eV": 8.8}, "structure": {"cell": {"a": 6.675, "c": 9.674}, "sites": [["Rb", "2a", 0, 0, 0], ["Zn", "2c", "1/3", "2/3", 0], ["Be", "6k", 0.4561, 0.0559, 0.25], ["F", "6k", 0.4249, 0.2766, 0.25], ["F", "12l", 0.0817, 0.4213, 0.1192]], "relaxed_in": "r²SCAN", "starting_structure": "a calculated one from the Materials Project"}, "ground_state": {"method": "r²SCAN", "program": "dft", "energy_above_hull_meV_per_atom": 0, "magnetic_order": "none"}, "notes_on_the_results": {"notes": ["The bands are r²SCAN's, corrected by a fit to HSE06's own levels at 36 k-points. Near the edges the fit misses a point that is left out of it by about 3 meV, on average.", "The bands have a gap of 8.80 eV, against a gap of 7.03 eV in r²SCAN with spin–orbit coupling.", "Within 0.3 eV of their bottom, the conduction bands have minima at Γ (one valley).", "The sums count the calculated bands' states within 1.2 eV of the band edges, with BoltzTraP2's limit on the Fermi function's argument (fd._FD_XMAX) set to 60. For the second set, our script finds the mean squared velocity at each energy in bins of 0.005 meV, on up to eight randomly shifted k-meshes.", "BoltzTraP2 interpolated the bands from 99 k-points that symmetry leaves distinct, and misses further points near the edges by about 1 meV. The crystal's lattice planes lie up to 9.7 Å apart, so each k-point near a band edge was put on a line of 16 across the zone, at right angles to those planes. As a check, the sums were repeated with lines of half as many, and with a Fourier series that is smoother from one line to the next, each time with other random shifts. That changes the given tables of Seebeck coefficients and conductivities by 5% or less, with a coefficient's size taken as at least 86 μV/K and at most 500. Any that it changes by over 5%, or doesn't give, is null, as is an axis's coefficient wherever its conductivity is. So is any mass or power factor that rests on one, or itself changes by over 10%, or whose best doping isn't settled.", "A Seebeck coefficient is also null where the Fermi level would lie over 0.5 eV beyond the gap, which wasn't calculated."]}, "run_times": {"this_property": ["r²SCAN+SOC single point with band energies, 3 runs (28 atoms, 48 k-points): from 29 s (bands at 6 k-points) to 49 s (bands at 21 k-points) on 16 vCPUs, summing to 1.9 min.", "Gaussian-process model of a hybrid's correction to the bands, 3 runs: 1 to 2 s each on 4 vCPUs (Intel Xeon), summing to 4 s.", "HSE06+SOC single point with band energies, 5 runs (28 atoms, 18 k-points, bands at 6 k-points, light settings): 2.0 to 6.6 min each on 32 vCPUs, summing to 19 min.", "r²SCAN+SOC single point with band energies (28 atoms, 48 k-points, bands at 70 k-points): 4.1 min on 16 vCPUs (Intel Xeon).", "BoltzTraP2, band interpolation and Boltzmann transport, 3 runs (28 atoms, 44 bands): from 54 s to 57 s (both of those: 99 irreducible k-points) on 4 vCPUs (Intel Xeon), summing to 2.8 min.", "BoltzTraP2, band interpolation and search for valleys (28 atoms, 44 bands, 35 irreducible k-points): 2 s on 4 vCPUs (Intel Xeon).", "Together these used 12 vCPU-hours."]}}